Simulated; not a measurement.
{"formula": "BiCu3Ni4O12", "space_group": "Im-3", "property": "magnetic ground state among collinear orders", "method": {"name": "r²SCAN+U (U = 3 eV on Cu and 2.4 eV on Ni)", "program": "dft", "known_error": "On oxides and halides with a U in our tests, it told rightly whether a magnet has a net moment or is an antiferromagnet in 158 of 184, missed measured ordered moments by 0.3 μB on average, and gave an order to 10 of 11 that really have none. Its competing phases and elements may have used any of our builds. Put on one zero, their energies agreed within 0.13 meV per atom in nine of ten, but about one magnetic run in fifty ended in another state."}, "notes": ["The moments are spins alone, and a site's is that within a sphere whose radius is about 0.4 of its atom's shortest bond.", "The values with spin–orbit coupling rest on a further run, with no atom moved and the spins started along c. All the others leave it out.", "The polarisation is averaged over about 0.1 eV."], "caution": "Some of these results are doubtful; see the notes after them.", "structure": {"cell": {"a": 7.234}, "sites": [["Bi", "2a", 0, 0, 0], ["Cu", "6b", 0, 0.5, 0.5], ["Ni", "8c", 0.25, 0.25, 0.25], ["O", "24g", 0, 0.1735, 0.3107]], "relaxed_in": "r²SCAN+U (U = 3 eV on Cu and 2.4 eV on Ni)", "starting_structure": "a calculated one from the Alexandria database"}, "values": {"magnetic_order": "ferromagnetic", "kind_of_order_is_decided_in_this_method": true, "net_moment_μB_per_formula_unit": 4.0, "magnetisation_T": 0.25, "site_moments_μB": {"Cu": 0.11, "Ni": 1.15, "O": -0.09}, "spin_polarisation_at_fermi_level_percent": 100, "whole_band_gap_of_the_insulating_spin_eV": 1.19, "with_spin_orbit": {"sizes_of_spin_moments_μB": {"Ni": 1.15}, "net_spin_moment_μB_per_formula_unit": 4.0}, "without_it_on_the_same_k_points": {"sizes_of_spin_moments_μB": {"Ni": 1.15}, "net_spin_moment_μB_per_formula_unit": 4.0}, "list_of_orders": [{"order": "parallel spins", "energy_meV_per_magnetic_atom": 0}, {"order": "spins opposed in 1/6 of the Ni–Ni pairs at 3.62 Å and 1/3 at 5.12 Å", "energy_meV_per_magnetic_atom": 38}, {"order": "spins opposed in 1/3 of the Ni–Ni pairs at 3.62 Å and half at 5.12 Å", "energy_meV_per_magnetic_atom": 75}, {"order": "spins opposed in 1/3 of the Ni–Ni pairs at 3.62 Å and 2/3 at 5.12 Å", "energy_meV_per_magnetic_atom": 106}, {"order": "spins opposed in all of the Ni–Ni pairs at 3.62 Å and none at 5.12 Å", "energy_meV_per_magnetic_atom": 353}]}, "ground_state": {"method": "r²SCAN+U", "program": "dft", "energy_above_hull_meV_per_atom": 56}, "notes_on_the_results": {"notes": ["By their coarse meshes of k-points, the list's energies can be several meV off.", "This is the lowest state found from 12 collinear starts. The list's distances and energies, per Ni, are from rougher runs with fewer k-points, on the structure relaxed from parallel spins. With the two compared states relaxed and with the full k-points, the best other state of short period (spins opposed in 1/3 of the pairs at 3.62 Å and 2/3 at 5.12 Å) lies 105 meV per Ni higher. An order that turns over less often, as with two layers up and two down, or unevenly, as with one spin in four, lies closer to parallel spins, at +37 meV per Ni with the full k-points, but isn't counted as the best other state. At least one more order whose period is longer than the shortest in its direction lies closer too, and isn't counted either. The list leaves out further states, from +178 up.", "The Ni ions lie on a symmetry axis and, by a rough count from the net moment, may have their d level partly filled, and no run started from a Jahn–Teller distortion that alternates from ion to ion. So r²SCAN+U could have missed a gap that needs such a distortion, or an order of the orbitals or charges.", "The electrons with a U may settle in several states, and this is the lowest that a search found in this cell.", "It is a half-metal, with its gap in the minority spin.", "The crystal comes out as a metal with its U, which suits insulators: a U favours moments, and an order of charges or orbitals that would open a gap can be missed."]}}